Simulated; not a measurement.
{"formula": "Hf2InC", "space_group": "P6_3/mmc", "property": "relaxed structure and ground state", "method": {"name": "vdW-DF2", "program": "VASP 6.6.1", "in_general": "The crystal is relaxed with density functional theory in VASP, a plane-wave PAW code, using vdW-DF2, a nonlocal van der Waals functional, with spin. DFT starts from a learned potential's guess (PET-MAD or PET-OMat) where that lies near the starting structure, and from the starting structure too where the guess goes far. A few collinear magnetic orders are tried wherever a moment survives, and the relaxation keeps the starting symmetry unless such an order lowers it. All this is at 0 K, for perfectly ordered crystals, without zero-point energy, spin–orbit coupling or a Hubbard U. VASP gives the energies, forces and stresses, and our own optimiser moves the atoms and the cell, with the stress corrected for the finite cutoff."}, "values": {"volume_Å3_per_atom": 18.83, "density_g_per_cm3": 10.67, "formation_energy_eV_per_atom": -0.544, "band_gap_eV": 0.0, "magnetic_order": "none"}, "structure": {"cell": {"a": 3.395, "c": 15.09}, "sites": [["Hf", "4f", "1/3", "2/3", 0.5818], ["In", "2c", "1/3", "2/3", 0.25], ["C", "2a", 0, 0, 0]], "relaxed_in": "vdW-DF2", "starting_structure": "a calculated one from the Materials Project", "before_relaxation": {"space_group": "P6_3/mmc", "cell": {"a": 3.31, "c": 14.773}, "sites": [["Hf", "4f", "1/3", "2/3", 0.5823], ["In", "2c", "1/3", "2/3", 0.25], ["C", "2a", 0, 0, 0]]}}, "notes_on_the_results": {"notes": ["Relaxed Hf₂InC: space group P6_3/mmc, 8 atoms in the primitive cell, 18.83 Å³ per atom, 10.67 g/cm³", "Neighbours: Hf has 3 C at 2.32 Å, 9 Hf (3 at 3.15 and 6 at 3.40 Å) and 3 In at 3.21 Å. In has 6 Hf at 3.21 Å and 6 In at 3.40 Å [anticuboctahedron]. C has 6 Hf at 2.32 Å [CHf₆ octahedron, angles 86 to 94°].", "Formation energy: −0.544 eV per atom, from hcp Hf (space group P6_3/mmc), tetragonal In (space group I4/mmm) and graphite (space group P6_3/mmc).", "Magnetism: no moments. No lower state came from starting with parallel spins.", "Band gap (vdW-DF2): none, so it is a metal. The density of states at the Fermi level, averaged over about 0.1 eV, is 0.27 per eV per atom."]}, "run_times": {"this_calculation": ["VASP, vdW-DF2 single point, 4 runs (8 atoms): from 48 s (300 k-points, light settings) to 2.3 min (54 k-points, spin-polarised, light settings) on 16 vCPUs, summing to 5.7 min.", "The learned potential PET-OMat, finite-difference Hessian to precondition DFT's relaxation, 2 runs (8 atoms): 8 to 11 s each on 4 vCPUs (AMD EPYC).", "VASP, vdW-DF2 relaxation, 2 runs (8 atoms): 3.2 min (162 k-points, 4 steps) and 3.6 min (432 k-points, 3 steps) on 16 vCPUs.", "VASP, vdW-DF2 single point with band energies (8 atoms, 432 k-points, bands at 96 k-points): 2.3 min on 16 vCPUs (Intel Xeon).", "Together these used 4.0 vCPU-hours."]}}